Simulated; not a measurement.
{"formula": "MnC6N2H4Br2", "space_group": "P2_1", "property": "altermagnetism and spin splitting", "method": {"name": "r²SCAN+rVV10", "program": "dft", "known_error": "Its classing of a given order agreed with a second analysis for all 137 antiferromagnets in our tests, so it is as sure as the calculated order and structure."}, "notes": ["The remaining notes are on the crystal's structure and ground state.", "Without a U, the gap in r²SCAN+rVV10 of a compound with moments on an open d shell can be several times too narrow.", "r²SCAN+rVV10 can choose the wrong magnetic order, or give one to a crystal that really has none."], "structure": {"cell": {"a": 3.795, "b": 16.433, "c": 7.052, "beta": 96.02}, "sites": [["Mn", "2a", 0.0302, 0, 0.117], ["C", "2a", 0.012, 0.2368, 0.7314], ["C", "2a", 0.0002, 0.6656, 0.1563], ["C", "2a", 0.0488, 0.812, 0.1858], ["C", "2a", 0.0345, 0.3788, 0.5361], ["C", "2a", 0.0908, 0.2337, 0.5418], ["C", "2a", 0.0995, 0.3064, 0.4441], ["N", "2a", -0.035, 0.3817, 0.7187], ["N", "2a", 0.0077, 0.6091, 0.0598], ["H", "2a", 0.1096, 0.8164, 0.0393], ["H", "2a", 0.0422, 0.4366, 0.4628], ["H", "2a", 0.1435, 0.176, 0.4759], ["H", "2a", 0.1607, 0.3084, 0.2978], ["Br", "2a", 0.4326, 0.563, 0.6608], ["Br", "2a", 0.4851, 0.9389, 0.8885]], "relaxed_in": "r²SCAN+rVV10", "starting_structure": "a measured one from the Crystallography Open Database"}, "values": {"is_altermagnet": false, "largest_spin_moment_within_a_sphere_μB": 4.17, "best_other_order_less_best_altermagnet_meV_per_magnetic_atom": -4.3}, "ground_state": {"method": "r²SCAN+rVV10", "program": "dft", "energy_above_hull_meV_per_atom": 248, "magnetic_order": "antiferromagnetic"}, "notes_on_the_results": {"notes": ["In the calculated order, spins are opposed in all of the Mn–Mn pairs at 3.79 Å. The real crystal's pattern can be another.", "It isn't an altermagnet, since a translation takes one spin's atoms to the other's, which makes the two spins' bands the same at every k-point. Of the orders that were searched, the best altermagnet lies 4.3 meV per Mn higher. That compares the best order of each sort on the structure and k-points of the search's rougher runs, and so leaves out what each gains by relaxing."]}}